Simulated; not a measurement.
{"subject": "A step of wet etching: the Si–Si bond of SiF₃–SiH₃, attacked in water by HF, with 3 further water molecules", "context": "The cluster is a free molecule that stands for one site of silicon, with no lattice to hold it. The etchant is met in dilute HF. Clusters and etchants are crossed systematically, so this needn't be a workable etch, and one step's rate isn't a film's etch rate.", "cluster_smiles": "F[Si:1](F)(F)[SiH3:2]", "etchant_smiles": "[FH:3]", "numbered_atoms": "1 is the centre, 2 leaves it, and 3 or an atom like it attacks. Protons on N, O, S and halogens are free to move, so the names are of the starting forms.", "total_charge": 0, "method": {"search": "A learned potential (OrbMol-v2), with a correction for the solvent that we fitted to DFT, searched at random for the complexes, intermediates and saddles, with protons passing directly or by way of the other molecules. It kept only paths on which the named etchant breaks the named bond, though a water may bind the centre too, and which leave the cluster's other bonds whole. So an attack by another of the molecules, on another bond or on a capping group may be faster. Most of that search ran on a quicker network that we taught to copy the potential, which then refined the lowest. All structures are closed shells, so no path by way of radicals, or of the solid's own electrons and holes, was searched.", "structures_and_vibrations": "B3LYP-D4 in PySCF, in a C-PCM continuum of water with SMD's radii (but at least 2 Å for metals), then converged the lowest candidates, followed each saddle downhill to both its ends by relaxations in short steps, and gave the vibrations, by differences of its forces. Its basis is def2-SVP on H to F, and def2-TZVP on heavier atoms without the main groups' f functions, with diffuse functions on N, chalcogens and halogens. Every structure, vibration and energy here is from DFT or beyond. ", "energies": "Final energies are single points by PySCF, in the def2-TZVPD basis with density fitting, in SMD's continuum of water at 25 °C, with SMD18's radii for Br and I and at least 2 Å for each metal. Elements past Kr have def2's scalar-relativistic core potentials, and there is no other relativity, no spin–orbit coupling and no counterpoise correction. The second continuum is C-PCM, with 1.2 times the van der Waals radii (1.32 Å for H, and at least 2.4 Å for metals) and no surface tensions. The values in a vacuum are on the same structures. There most ions with two or more negative charges don't bind their last electrons, which only the basis holds in. CCSD(T) is a composite estimate of its basis limit in a vacuum, with ωB97M-V's solvation energy added: Hartree–Fock in quadruple zeta, MP2's correlation extrapolated from triple and quadruple zeta (both by PySCF), and Psi4's DLPNO-CCSD(T) less its local MP2 in triple zeta, with its normal cut-offs, but for a tight one on pairs and looser ones on triples. The bases are jun-cc-pV(n+d)Z for H, B to F and Al to Cl, cc-pwCVnZ for the d block, and aug-cc-pwCVnZ less its highest diffuse shell for the heavier p block, with core potentials from Cu on. The d block's outer cores and the heavier p block's d shells are correlated, and other cores are frozen. On 14 small reactions of ours, the local approximation was 0.014 eV (0.6% of their mean size) from canonical CCSD(T) on average, and at most 0.04 eV (3%), and bound every complex a little too weakly.", "charges_and_bond_orders": "Charges, Wiberg's bond orders (both in intrinsic atomic orbitals) and frontier levels are ωB97M-V's in SMD. Atoms are numbered by their lines in that point's own structure, and angles are in degrees.", "free_energies": "A free energy adds to each method's energy the zero-point and thermal terms of a rigid rotor and harmonic oscillator, with Grimme's free-rotor entropy for soft modes, at 1 mol/L. Each state is the lowest arrangement that was found for it, with no symmetry number or entropy of conformers, so values are for one bond. Changes of conformer and of hydrogen bonds, the moves of protons away from an intermediate's centre or within the reactants' and products' complexes, and a metal's uptake of water are all taken to be fast.", "barriers_and_rates": "The barrier is the largest rise in free energy along the path, from the separate reactants, their complex, or any intermediate that is reached before that rise's top. B3LYP-D4, with estimated thermal terms, judges which minima off the path are so reached. But where such a minimum seemed deep enough to raise the barrier, and its way in lay within about 30 kJ/mol of that top, ωB97M-V at 25 °C settles it for all methods. Every method's barrier is along the path that is lowest by ωB97M-V, which needn't be its own lowest. Rates are Eyring's, with no tunnelling or recrossing. The continuum is that of pure water at 25 °C at every temperature, which is a rough stand-in for a hot or concentrated bath, and its own entropy is counted in the energy. Bringing molecules together costs a gas's entropy here, so a barrier from the separate reactants probably grows too fast with temperature, by roughly 15 kJ/mol in 100 K, and these rates give no reliable activation energy."}, "known_errors": "These calculations missed their check against measurements, in every method. On 31 measured rates of molecules in water, ωB97M-V's barriers are 13 kJ/mol (17%) off on average, which is over a hundredfold in rate. It orders 49 of 53 clearly different pairs of molecules' rates rightly, but its differences are about as far off as the measured ones are large. Against 19 etch rates of Si, Ge and their compounds, each taken as one site's barrier, it's 27 kJ/mol (30%) off, and orders only 16 of 21 clear pairs rightly, so it doesn't predict selectivities. Its 22 activation energies are 30 kJ/mol (51%) too low on average. No molecule tested an oxidation, fluoride's attack on Si, or any bond of Si or Ge but Si–O, and nothing tested HfO₂, ZrO₂, a low-k film or any III–V compound but AlN. For Si–Si and Si–H bonds, ωB97M-V's barriers are 4 kJ/mol (5%) off on average against five etch rates of silicon, in baths with no oxidant. In our own tests, three new searches in place of the one, with an earlier and less thorough way of following them up, moved 102 barriers by 4 kJ/mol (6%) on average, 13 of them by over 10, and by at most 26. Converging and vibrating the structures again in a triple-zeta basis on every atom moved 21 smaller cases' barriers by 1.2 kJ/mol (1.4%) on average, and by at most 4. The forces leave out the grid's response. Adding it, on a finer grid, moved 34 structures' free energies by 0.3 kJ/mol on average (0.4% of a typical barrier), and by at most 3.", "separate_reactants": {"about": "The zero of every level is the cluster alone at 1 mol/L, and the etchant together with its waters at 1 mol/L, each in the continuum.", "cluster": {"centre": "Si2", "centre's_charge": 1.7, "centre's_neighbours": [{"atoms": "Si2–Si5", "group": "SiH₃, which leaves", "length_ang": 2.333, "bond_order": 0.93, "charge": 0.36}, {"atoms": "Si2–F1", "group": "F", "length_ang": 1.603, "bond_order": 0.65, "charge": -0.58, "hydrogen_bonds_accepted": 0, "angle_from_the_leaving_atom": 114}, {"atoms": "Si2–F3", "group": "F", "length_ang": 1.603, "bond_order": 0.65, "charge": -0.58, "hydrogen_bonds_accepted": 0, "angle_from_the_leaving_atom": 114}, {"atoms": "Si2–F4", "group": "F", "length_ang": 1.603, "bond_order": 0.65, "charge": -0.58, "hydrogen_bonds_accepted": 0, "angle_from_the_leaving_atom": 114}], "highest_filled_eV": -11.341, "lowest_empty_eV": 0.839}, "etchant_with_its_waters": {"molecules": "HF + 3 H₂O", "highest_filled_eV": -11.694}}, "mechanism": "associative: the centre takes a new group, and the bond breaks afterwards", "lowest_path_found": [{"point": "the reactants' complex", "molecules": "Si₂H₃F₃ + HF + 3 H₂O", "free_energy_at_25_C_kJ_per_mol": {"ωB97M-V": 21.2, "PBE0-D3(BJ)": 28.3, "r²SCAN-D4": 22.1, "LC-ωPBE-D3(BJ)": 24.9, "CCSD(T)": 26.2, "ωB97M-V in C-PCM": 23.2}, "energy_without_thermal_terms_by_ωB97M-V_kJ_per_mol": -26.8, "centre": "Si2", "centre's_charge": 1.66, "centre's_neighbours": [{"atoms": "Si2–Si5", "group": "SiH₃, which leaves", "length_ang": 2.326, "bond_order": 0.94, "charge": 0.36}, {"atoms": "Si2–F1", "group": "F", "length_ang": 1.611, "bond_order": 0.63, "charge": -0.58, "hydrogen_bonds_accepted": 0, "angle_from_the_leaving_atom": 113}, {"atoms": "Si2–F3", "group": "F", "length_ang": 1.604, "bond_order": 0.64, "charge": -0.58, "hydrogen_bonds_accepted": 0, "angle_from_the_leaving_atom": 119}, {"atoms": "Si2–F4", "group": "F", "length_ang": 1.613, "bond_order": 0.63, "charge": -0.58, "hydrogen_bonds_accepted": 0, "angle_from_the_leaving_atom": 112}], "imaginary_modes_counted_as_real_per_cm": ["22i"]}, {"point": "saddle 1", "what": "Between the two ends of its descents, Si2–F6 forms, H13 moves from F6 to O9 and H18 moves from O9 to O7.", "unstable_mode_per_cm": "90i", "that_mode_mostly_changes": ["Si2–F6", "F6–H13", "O9–H13"], "free_energy_at_25_C_kJ_per_mol": {"ωB97M-V": 29.2, "PBE0-D3(BJ)": 31.9, "r²SCAN-D4": 22.9, "LC-ωPBE-D3(BJ)": 31.4, "CCSD(T)": 38.3, "ωB97M-V in C-PCM": 37.6}, "energy_without_thermal_terms_by_ωB97M-V_kJ_per_mol": -21.1, "centre": "Si2", "centre's_charge": 1.66, "centre's_neighbours": [{"atoms": "Si2–Si5", "group": "SiH₃, which leaves", "length_ang": 2.328, "bond_order": 0.93, "charge": 0.37}, {"atoms": "Si2–F1", "group": "F", "length_ang": 1.606, "bond_order": 0.64, "charge": -0.58, "hydrogen_bonds_accepted": 0, "angle_from_the_leaving_atom": 118}, {"atoms": "Si2–F3", "group": "F", "length_ang": 1.621, "bond_order": 0.61, "charge": -0.59, "hydrogen_bonds_accepted": 0, "angle_from_the_leaving_atom": 109}, {"atoms": "Si2–F4", "group": "F", "length_ang": 1.606, "bond_order": 0.64, "charge": -0.58, "hydrogen_bonds_accepted": 0, "angle_from_the_leaving_atom": 118}, {"atoms": "Si2–F6", "group": "F", "length_ang": 2.558, "bond_order": 0.1, "charge": -0.59, "hydrogen_bonds_accepted": 2, "angle_from_the_leaving_atom": 72}], "other_changing_bonds": [{"atoms": "F6–H13", "length_ang": 1.174, "bond_order": 0.38}, {"atoms": "O7–H18", "length_ang": 1.58, "bond_order": 0.17}, {"atoms": "O9–H13", "length_ang": 1.176, "bond_order": 0.45}]}, {"point": "intermediate 1", "what": "an adduct", "molecules": "Si₂H₃F₄⁻ + H₃O⁺ + 2 H₂O", "free_energy_at_25_C_kJ_per_mol": {"ωB97M-V": 8.2, "PBE0-D3(BJ)": 12.0, "r²SCAN-D4": 4.1, "LC-ωPBE-D3(BJ)": 11.9, "CCSD(T)": 17.1, "ωB97M-V in C-PCM": 23.5}, "energy_without_thermal_terms_by_ωB97M-V_kJ_per_mol": -52.0, "centre": "Si2", "centre's_charge": 1.67, "centre's_neighbours": [{"atoms": "Si2–Si5", "group": "SiH₃, which leaves", "length_ang": 2.344, "bond_order": 0.9, "charge": 0.3}, {"atoms": "Si2–F1", "group": "F", "length_ang": 1.65, "bond_order": 0.58, "charge": -0.58, "hydrogen_bonds_accepted": 1, "angle_from_the_leaving_atom": 124}, {"atoms": "Si2–F3", "group": "F", "length_ang": 1.7, "bond_order": 0.51, "charge": -0.65, "hydrogen_bonds_accepted": 0, "angle_from_the_leaving_atom": 90}, {"atoms": "Si2–F4", "group": "F", "length_ang": 1.651, "bond_order": 0.58, "charge": -0.58, "hydrogen_bonds_accepted": 1, "angle_from_the_leaving_atom": 124}, {"atoms": "Si2–F6", "group": "F", "length_ang": 1.756, "bond_order": 0.45, "charge": -0.61, "hydrogen_bonds_accepted": 1, "angle_from_the_leaving_atom": 92}]}, {"point": "saddle 2", "what": "Between the two ends of its descents, Si2–O9 forms, Si2–Si5 breaks and H13 moves from O7 to Si5.", "unstable_mode_per_cm": "162i", "that_mode_mostly_changes": ["Si2–Si5", "Si5–H13"], "free_energy_at_25_C_kJ_per_mol": {"ωB97M-V": 102.9, "PBE0-D3(BJ)": 106.4, "r²SCAN-D4": 94.1, "LC-ωPBE-D3(BJ)": 121.4, "CCSD(T)": 111.9, "ωB97M-V in C-PCM": 114.2}, "energy_without_thermal_terms_by_ωB97M-V_kJ_per_mol": 60.8, "centre": "Si2", "centre's_charge": 2.13, "centre's_neighbours": [{"atoms": "Si2–Si5", "group": "SiH₃, which leaves", "length_ang": 3.295, "bond_order": 0.17, "charge": -0.2}, {"atoms": "Si2–F1", "group": "F", "length_ang": 1.595, "bond_order": 0.65, "charge": -0.58, "hydrogen_bonds_accepted": 0, "angle_from_the_leaving_atom": 171}, {"atoms": "Si2–F3", "group": "F", "length_ang": 1.58, "bond_order": 0.67, "charge": -0.55, "hydrogen_bonds_accepted": 0, "angle_from_the_leaving_atom": 79}, {"atoms": "Si2–F4", "group": "F", "length_ang": 1.579, "bond_order": 0.67, "charge": -0.56, "hydrogen_bonds_accepted": 0, "angle_from_the_leaving_atom": 84}, {"atoms": "Si2–F6", "group": "F", "length_ang": 1.58, "bond_order": 0.67, "charge": -0.55, "hydrogen_bonds_accepted": 0, "angle_from_the_leaving_atom": 68}], "other_changing_bonds": [{"atoms": "Si5–H13", "length_ang": 2.177, "bond_order": 0.23}, {"atoms": "O7–H13", "length_ang": 1.047, "bond_order": 0.63}]}, {"point": "the products' complex", "molecules": "SiHOF₄⁻ + SiH₄ + H₃O⁺ + H₂O", "free_energy_at_25_C_kJ_per_mol": {"ωB97M-V": -103.8, "PBE0-D3(BJ)": -83.5, "r²SCAN-D4": -104.0, "LC-ωPBE-D3(BJ)": -93.3, "CCSD(T)": -95.0, "ωB97M-V in C-PCM": -89.7}, "energy_without_thermal_terms_by_ωB97M-V_kJ_per_mol": -157.2, "centre": "Si2", "centre's_charge": 2.06, "centre's_neighbours": [{"atoms": "Si2–Si5", "group": "SiH₄, which leaves", "length_ang": 4.142, "bond_order": 0, "charge": 0.57}, {"atoms": "Si2–F1", "group": "F", "length_ang": 1.63, "bond_order": 0.6, "charge": -0.6, "hydrogen_bonds_accepted": 0}, {"atoms": "Si2–F3", "group": "F", "length_ang": 1.685, "bond_order": 0.53, "charge": -0.64, "hydrogen_bonds_accepted": 0}, {"atoms": "Si2–F4", "group": "F", "length_ang": 1.698, "bond_order": 0.5, "charge": -0.62, "hydrogen_bonds_accepted": 1}, {"atoms": "Si2–F6", "group": "F", "length_ang": 1.63, "bond_order": 0.6, "charge": -0.6, "hydrogen_bonds_accepted": 0}, {"atoms": "Si2–O9", "group": "OH", "length_ang": 1.679, "bond_order": 0.66, "charge": -0.84, "hydrogen_bonds_accepted": 1}]}], "barrier": {"at_25_C_kJ_per_mol": {"ωB97M-V": 102.9, "PBE0-D3(BJ)": 106.4, "r²SCAN-D4": 94.1, "LC-ωPBE-D3(BJ)": 121.4, "CCSD(T)": 111.9, "ωB97M-V in C-PCM": 114.2}, "range_over_the_methods_kJ_per_mol": 27.3, "that_range_as_percent_of_ωB97M-V's_barrier": 27, "by_ωB97M-V_it_runs": "from the separate reactants to saddle 2", "its_parts_by_ωB97M-V_kJ_per_mol": {"energy_in_a_vacuum": 123.0, "the_continuum": -62.2, "zero_point_energy": -1.7, "thermal_enthalpy": 4.0, "minus_T_times_entropy": 39.9}, "the_same_rise_by_the_structures'_B3LYP-D4_kJ_per_mol": 130.5}, "rates": [{"celsius": 25, "barrier_by_ωB97M-V_kJ_per_mol": 102.9, "log10_of_the_rate_per_second_with_1_mol_per_L_of_etchant": {"ωB97M-V": -5.2, "PBE0-D3(BJ)": -5.8, "r²SCAN-D4": -3.7, "LC-ωPBE-D3(BJ)": -8.5, "CCSD(T)": -6.8, "ωB97M-V in C-PCM": -7.2}, "log10_of_the_dilute_rate_constant_from_the_separate_reactants_by_ωB97M-V_L_per_mol_s": -5.2}, {"celsius": 80, "barrier_by_ωB97M-V_kJ_per_mol": 111.3, "log10_of_the_rate_per_second_with_1_mol_per_L_of_etchant": {"ωB97M-V": -3.6, "PBE0-D3(BJ)": -4.1, "r²SCAN-D4": -2.3, "LC-ωPBE-D3(BJ)": -6.3, "CCSD(T)": -4.9, "ωB97M-V in C-PCM": -5.3}}], "another_path": {"mechanism": "associative: the centre takes a new group, and the bond breaks afterwards", "points": ["the reactants' complex", "saddle 1", "intermediate 1", {"point": "saddle 3", "what": "Between the two ends of its descents, Si2–O9 forms.", "unstable_mode_per_cm": "70i", "that_mode_mostly_changes": ["Si2–O9"], "free_energy_at_25_C_kJ_per_mol": {"ωB97M-V": 38.2, "PBE0-D3(BJ)": 49.1, "r²SCAN-D4": 37.1, "LC-ωPBE-D3(BJ)": 44.6, "CCSD(T)": 53.4, "ωB97M-V in C-PCM": 56.0}, "energy_without_thermal_terms_by_ωB97M-V_kJ_per_mol": -20.7, "centre": "Si2", "centre's_charge": 1.65, "centre's_neighbours": [{"atoms": "Si2–Si5", "group": "SiH₃, which leaves", "length_ang": 2.35, "bond_order": 0.89, "charge": 0.29}, {"atoms": "Si2–F1", "group": "F", "length_ang": 1.659, "bond_order": 0.57, "charge": -0.61, "hydrogen_bonds_accepted": 0, "angle_from_the_leaving_atom": 155}, {"atoms": "Si2–F3", "group": "F", "length_ang": 1.778, "bond_order": 0.43, "charge": -0.59, "hydrogen_bonds_accepted": 1, "angle_from_the_leaving_atom": 87}, {"atoms": "Si2–F4", "group": "F", "length_ang": 1.69, "bond_order": 0.52, "charge": -0.64, "hydrogen_bonds_accepted": 0, "angle_from_the_leaving_atom": 93}, {"atoms": "Si2–F6", "group": "F", "length_ang": 1.671, "bond_order": 0.54, "charge": -0.59, "hydrogen_bonds_accepted": 1, "angle_from_the_leaving_atom": 106}, {"atoms": "Si2–O9", "group": "OH₂", "length_ang": 2.523, "bond_order": 0.14, "charge": -0.74, "hydrogen_bonds_accepted": 0, "angle_from_the_leaving_atom": 78}]}, {"point": "intermediate 2", "what": "an adduct", "molecules": "Si₂H₅OF₄⁻ + H₃O⁺ + H₂O", "free_energy_at_25_C_kJ_per_mol": {"ωB97M-V": 35.6, "PBE0-D3(BJ)": 45.4, "r²SCAN-D4": 31.9, "LC-ωPBE-D3(BJ)": 38.7, "CCSD(T)": 52.4, "ωB97M-V in C-PCM": 56.6}, "energy_without_thermal_terms_by_ωB97M-V_kJ_per_mol": -29.2, "centre": "Si2", "centre's_charge": 1.66, "centre's_neighbours": [{"atoms": "Si2–Si5", "group": "SiH₃, which leaves", "length_ang": 2.367, "bond_order": 0.85, "charge": 0.23}, {"atoms": "Si2–F1", "group": "F", "length_ang": 1.726, "bond_order": 0.47, "charge": -0.61, "hydrogen_bonds_accepted": 1, "angle_from_the_leaving_atom": 97}, {"atoms": "Si2–F3", "group": "F", "length_ang": 1.689, "bond_order": 0.52, "charge": -0.64, "hydrogen_bonds_accepted": 0, "angle_from_the_leaving_atom": 98}, {"atoms": "Si2–F4", "group": "F", "length_ang": 1.69, "bond_order": 0.51, "charge": -0.64, "hydrogen_bonds_accepted": 0, "angle_from_the_leaving_atom": 95}, {"atoms": "Si2–F6", "group": "F", "length_ang": 1.759, "bond_order": 0.44, "charge": -0.6, "hydrogen_bonds_accepted": 1, "angle_from_the_leaving_atom": 95}, {"atoms": "Si2–O7", "group": "OH₂", "length_ang": 2.016, "bond_order": 0.33, "charge": -0.67, "hydrogen_bonds_accepted": 0, "angle_from_the_leaving_atom": 179}]}, {"point": "saddle 4", "what": "Between the two ends of its descents, Si2–Si5 breaks and H13 moves from O9 to Si5.", "unstable_mode_per_cm": "246i", "that_mode_mostly_changes": ["Si5–H13", "O9–H13", "Si2–Si5"], "free_energy_at_25_C_kJ_per_mol": {"ωB97M-V": 106.6, "PBE0-D3(BJ)": 113.6, "r²SCAN-D4": 95.3, "LC-ωPBE-D3(BJ)": 121.9, "CCSD(T)": 124.0, "ωB97M-V in C-PCM": 125.9}, "energy_without_thermal_terms_by_ωB97M-V_kJ_per_mol": 45.9, "centre": "Si2", "centre's_charge": 1.98, "centre's_neighbours": [{"atoms": "Si2–Si5", "group": "SiH₃, which leaves", "length_ang": 3.069, "bond_order": 0.25, "charge": -0.09}, {"atoms": "Si2–F1", "group": "F", "length_ang": 1.651, "bond_order": 0.55, "charge": -0.6, "hydrogen_bonds_accepted": 0, "angle_from_the_leaving_atom": 71}, {"atoms": "Si2–F3", "group": "F", "length_ang": 1.648, "bond_order": 0.57, "charge": -0.61, "hydrogen_bonds_accepted": 0, "angle_from_the_leaving_atom": 82}, {"atoms": "Si2–F4", "group": "F", "length_ang": 1.635, "bond_order": 0.58, "charge": -0.61, "hydrogen_bonds_accepted": 0, "angle_from_the_leaving_atom": 168}, {"atoms": "Si2–F6", "group": "F", "length_ang": 1.647, "bond_order": 0.56, "charge": -0.61, "hydrogen_bonds_accepted": 0, "angle_from_the_leaving_atom": 94}, {"atoms": "Si2–O7", "group": "OH₂", "length_ang": 1.854, "bond_order": 0.43, "charge": -0.68, "hydrogen_bonds_accepted": 0, "angle_from_the_leaving_atom": 87}], "other_changing_bonds": [{"atoms": "Si5–H13", "length_ang": 2.053, "bond_order": 0.3}, {"atoms": "O9–H13", "length_ang": 1.09, "bond_order": 0.56}]}, "the products' complex"], "barrier_at_25_C_kJ_per_mol": {"ωB97M-V": 106.6, "PBE0-D3(BJ)": 113.6, "r²SCAN-D4": 95.3, "LC-ωPBE-D3(BJ)": 121.9, "CCSD(T)": 124.0, "ωB97M-V in C-PCM": 125.9}}, "net_reaction": {"about": "That bond's reaction with the neutral reagent, between separate molecules in the continuum with no explicit water, each at 1 mol/L but for water, which is pure. Against eight measured equilibria, ωB97M-V's net reactions are 28 kJ/mol (109%) too favourable for the four in which HF replaces a borate's OH, and 6 (47%) off on average for the rest. Against the NBS tables (Wagman et al., J. Phys. Chem. Ref. Data 11, Suppl. 2, 1982), ωB97M-V in SMD hydrates a lone HF 14 kJ/mol (43%) too weakly, and a water 4 kJ/mol (16%) too strongly, which by itself makes the side with HF too high.", "smiles": "F + F[Si](F)(F)[SiH3] >> F[Si](F)(F)F + [SiH4]", "free_energy_at_25_C_kJ_per_mol": {"ωB97M-V": -131.4, "PBE0-D3(BJ)": -113.3, "r²SCAN-D4": -132.9, "LC-ωPBE-D3(BJ)": -116.1, "CCSD(T)": -133.4, "ωB97M-V in C-PCM": -133.7}, "energy_without_thermal_terms_by_ωB97M-V_kJ_per_mol": -126.6}, "starts_in_the_search": 8862, "series": ["Si–SiH₃, with F or SiH₃ on the centre, in which what changes is the number of SiH₃ groups on the centre", "Si–SiH₃, with H or F on the centre, in which what changes is the number of F groups on the centre", "Si–SiH₃, with OH or F on the centre, in which what changes is the number of F groups on the centre", "MF₃–M′H₃, in which what changes is the elements M and M′", "SiF₃ bound to a larger piece of Si or SiGe, in which what changes is the group that leaves", "SiF₃ bound to a substituted Si, in which what changes is the group that leaves", "SiF₃ bound to a dopant, in which what changes is the group that leaves", "SiF₃–SiH₃ with each etchant"], "structures_ang": {"the separate cluster": ["F 1.771 1.424 -0.032", "Si 0.214 1.066 0.100", "F -0.516 1.972 -1.004", "F -0.239 1.682 1.509", "Si -0.243 -1.211 -0.113", "H 0.232 -1.633 -1.451", "H 0.488 -1.914 0.967", "H -1.707 -1.386 0.023"], "the reactants' complex": ["F -1.610 2.096 -2.021", "Si -1.233 1.440 -0.599", "F 0.300 1.849 -0.364", "F -2.049 2.382 0.426", "Si -1.853 -0.795 -0.422", "F 0.210 -0.136 -2.466", "O 2.220 -0.894 -1.361", "O 2.046 -0.544 1.273", "O -0.406 0.419 2.082", "H -2.859 -0.894 0.664", "H -0.679 -1.632 -0.105", "H -2.476 -1.215 -1.699", "H 1.066 -0.444 -2.006", "H 2.152 -0.762 -0.370", "H 2.991 -0.378 -1.645", "H 2.219 -1.359 1.768", "H 1.164 -0.231 1.588", "H -0.307 1.256 2.565", "H -0.896 -0.156 2.691"], "saddle 1": ["F 0.887 1.544 -0.148", "Si 1.954 0.490 -0.721", "F 3.228 1.450 -1.004", "F 1.497 0.119 -2.215", "Si 2.628 -1.254 0.666", "F -0.071 -1.009 -0.279", "O -2.945 1.274 0.135", "O -1.252 0.101 1.933", "O -1.841 -0.263 -1.632", "H 1.842 -1.201 1.918", "H 4.069 -1.071 0.973", "H 2.431 -2.536 -0.047", "H -0.934 -0.652 -0.991", "H -2.411 0.926 0.896", "H -3.868 1.060 0.343", "H -0.634 0.721 2.349", "H -0.732 -0.338 1.224", "H -2.347 0.377 -1.020", "H -1.502 0.260 -2.378"], "intermediate 1": ["F 0.340 -0.598 -1.546", "Si -0.976 -0.827 -0.576", "F -2.002 -0.743 -1.928", "F -1.582 0.603 -0.017", "Si -1.844 -2.933 -0.026", "F 0.107 -0.848 0.806", "O -0.237 2.905 0.976", "O 1.659 1.212 1.160", "O 2.593 1.132 -1.210", "H -1.637 -3.862 -1.170", "H -3.311 -2.815 0.195", "H -1.236 -3.541 1.186", "H 1.124 0.368 1.153", "H -0.928 2.285 0.675", "H -0.563 3.271 1.814", "H 0.948 1.963 1.145", "H 2.122 1.227 0.236", "H 1.958 0.486 -1.572", "H 3.466 0.715 -1.301"], "saddle 2": ["F -1.171 -3.073 -1.376", "Si -1.143 -1.494 -1.154", "F 0.031 -1.030 -2.104", "F -0.876 -1.362 0.397", "Si -1.497 1.779 -1.023", "F -2.587 -1.043 -1.610", "O 1.144 0.950 0.577", "O 0.388 0.394 2.979", "O 2.599 -0.998 -0.298", "H -1.836 1.817 -2.498", "H -2.888 1.852 -0.429", "H -1.075 3.226 -0.836", "H 0.271 1.035 0.006", "H 0.861 0.717 1.534", "H 1.705 0.174 0.216", "H 0.200 -0.553 3.089", "H 1.060 0.597 3.650", "H 2.360 -1.837 0.128", "H 2.453 -1.150 -1.246"], "the products' complex": ["F -3.487 0.676 -0.853", "Si -1.878 0.495 -1.032", "F -1.824 1.824 -2.066", "F -1.922 -0.843 0.013", "Si 2.229 -0.020 -1.192", "F -1.382 -0.480 -2.241", "O -0.288 -1.967 1.883", "O 0.237 0.455 2.198", "O -0.801 1.239 0.019", "H 1.544 0.832 -2.193", "H 3.503 -0.522 -1.765", "H 2.523 0.777 0.024", "H 0.111 -0.592 2.140", "H 0.451 -2.488 1.527", "H 1.366 -1.170 -0.833", "H -0.888 -1.807 1.123", "H 1.192 0.649 2.176", "H -0.511 2.125 -0.248", "H -0.177 0.817 1.321"], "saddle 3": ["F 1.138 -1.314 -0.097", "Si -0.313 -0.768 0.492", "F -0.244 0.461 -0.790", "F -0.382 -2.099 1.532", "Si -2.646 -0.479 0.490", "F 0.274 0.291 1.643", "O 1.817 1.889 -1.181", "O 2.522 1.836 1.189", "O -1.031 -2.404 -1.289", "H -3.027 0.755 1.242", "H -3.194 -0.316 -0.885", "H -3.380 -1.609 1.124", "H -0.267 -2.977 -1.463", "H 0.995 1.302 -1.130", "H 2.470 1.440 -1.750", "H 2.195 1.919 -0.174", "H 2.489 2.705 1.623", "H 1.774 1.321 1.560", "H -1.191 -1.954 -2.135"], "intermediate 2": ["F -0.494 -1.165 0.737", "Si -0.295 -0.974 -0.968", "F 0.173 -1.133 -2.583", "F -1.656 -1.945 -1.221", "Si -1.457 1.078 -1.169", "F 1.270 -0.243 -0.639", "O 0.703 -2.713 -0.760", "O 1.745 1.487 1.176", "O -0.116 0.728 2.589", "H -2.468 1.283 -0.087", "H -2.216 1.178 -2.453", "H -0.579 2.288 -1.126", "H -0.858 1.354 2.634", "H 1.466 -2.815 -1.355", "H 1.031 -2.883 0.139", "H 1.612 2.389 0.830", "H 0.921 1.245 1.848", "H 1.634 0.849 0.404", "H -0.416 -0.007 2.003"], "saddle 4": ["F 1.916 0.888 1.685", "Si 0.336 1.242 1.365", "F 0.691 2.774 0.874", "F -0.125 1.583 2.896", "Si 1.781 0.551 -1.253", "F -1.157 1.280 0.671", "O 0.046 -0.580 1.556", "O -1.931 -1.690 0.212", "O -1.224 -0.086 -1.699", "H 2.657 -0.602 -0.835", "H 2.693 1.735 -1.094", "H 1.802 0.385 -2.760", "H -0.247 0.240 -1.343", "H -1.577 -0.758 -1.021", "H 0.820 -1.168 1.580", "H -1.856 -2.644 0.041", "H -0.713 -1.041 1.082", "H -2.817 -1.553 0.589", "H -1.095 -0.556 -2.545"]}, "run_times": ["search by a learned potential (OrbMol-v2) plus a model of solvation, 2 runs (11 to 19 atoms): 238 to 1,046 s each on 16 vCPUs (AMD EPYC).", "convergence of saddles, with the descents to their ends, by B3LYP-D4 in C-PCM water, in PySCF, 5 runs (19 atoms): 215 to 1,108 s each on 8 vCPUs (AMD EPYC, Intel Xeon).", "relaxation of the lowest candidates by B3LYP-D4 in C-PCM water, in PySCF, 4 runs (19 atoms): 199 to 295 s each on 8 vCPUs (AMD EPYC).", "vibrations by B3LYP-D4 in C-PCM water, in PySCF, 8 runs (19 atoms): 236 to 351 s each on 16 vCPUs (AMD EPYC, Intel Xeon).", "search by a learned potential (OrbMol-v2) plus a model of solvation, 4 runs (2 to 8 atoms): 11 to 22 s each on 4 vCPUs (AMD EPYC, Intel Xeon).", "relaxation of the lowest candidates by B3LYP-D4 in C-PCM water, in PySCF, 5 runs (2 to 11 atoms): 12 to 117 s each on 4 vCPUs (AMD EPYC, Intel Xeon).", "vibrations by B3LYP-D4 in C-PCM water, in PySCF, 5 runs (2 to 11 atoms): 7 to 113 s each on 4 vCPUs (AMD EPYC, Intel Xeon).", "def2-TZVPD single points in PySCF, in four functionals in SMD water, and in ωB97M-V also in C-PCM and a vacuum, 13 runs (2 to 19 atoms): 11 to 440 s each on 4 vCPUs (AMD EPYC, Intel Xeon)."]}